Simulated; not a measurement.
{"formula": "ScGe", "space_group": "Cmcm", "property": "orbital make-up of the electronic states", "method": {"name": "r²SCAN, with Löwdin's projections of the states", "program": "our DFT code", "known_error": "In our tests on 61 crystals, our DFT code and VASP agreed within 0.05 eV on a centre and 1 point on a share nine times in ten, but another choice of orbitals often changes a share by 10 to 60% of itself, and typically moves a centre by 0.1 eV, or by 0.3 for an early metal's d and 0.7 for a metal's p."}, "notes": ["Our DFT code projects the states on free atoms' orbitals, made orthogonal by Löwdin's method, and our own script averages over energy, so counts and shares are approximate.", "A shell's centre is the mean energy of the middle 80% of its filled states, over all its element's atoms, and its marks are the means around their 10% and 90% points. Its count includes its share of the bonds, so a formally empty shell has one too.", "Energies are from the Fermi level, and states are counted down to −17 eV. A shell may have gaps between its marks, so its centre is a mean and needn't be a level. Weight in a distant band can pull a mark far out, and the centre too.", "Densities of states are of both spins, and are converged to about 5%, except beside narrow peaks and in dips. Those at the Fermi level are averaged over about 0.1 eV, so beside a steep edge they take in its tail.", "The rest of the states lies in shells that aren't named, such as most elements' outer s, or in no orbital, as between the atoms. Most metals' empty p shells aren't projected on, so their neighbours' counts and shares take in part of that weight.", "The d shell of Sc is wide enough to take in part of the neighbours' states, so its weight in the filled states and at the Fermi level can be too high.", "The remaining notes are on the crystal's structure and ground state.", "A crystal with this formula and space group has been made, but this one began from another, predicted structure, and needn't have the same arrangement of atoms."], "caution": "The crystal's structure or ground state is in some doubt; see the notes after the results.", "values": {"filled_shells": {"Sc 3d": {"electrons_per_atom": 1.9, "centre_eV": -1.83, "lower_mark_eV": -6.2, "upper_mark_eV": -0.2}, "Ge 4s": {"electrons_per_atom": 1.4, "centre_eV": -8.98, "lower_mark_eV": -11.3, "upper_mark_eV": -5.0}, "Ge 4p": {"electrons_per_atom": 3.1, "centre_eV": -3.11, "lower_mark_eV": -6.8, "upper_mark_eV": -1.2}}, "states_at_the_fermi_level_per_eV_per_atom": 0.53, "mean_states_per_eV_per_atom_in_ranges_from_the_fermi_level": {"−1.5 to 0 eV": 0.45, "−0.3 to 0 eV": 0.61, "0 to 0.3 eV": 0.43, "0 to 1.5 eV": 0.49}, "shares_at_the_fermi_level_percent": {"Sc 3d": 76, "Ge 4p": 15, "Ge 4s": 1, "the rest": 8}, "states_at_the_fermi_level_per_eV_per_atom_of_its_element": {"Sc 3d": 0.8, "Ge 4s": 0.01, "Ge 4p": 0.16}}, "structure": {"cell": {"a": 4.069, "b": 12.267, "c": 6.139}, "sites": [["Sc", "4c", 0, 0.0452, 0.25], ["Sc", "4c", 0, 0.7783, 0.25], ["Ge", "8f", 0, 0.3942, 0.0405]], "relaxed_in": "r²SCAN", "starting_structure": "a calculated one from the Alexandria database"}, "ground_state": {"method": "r²SCAN", "program": "our DFT code", "energy_above_hull_meV_per_atom": 39, "magnetic_order": "none"}, "notes_on_the_results": {"notes": ["Within 1.5 eV of the Fermi level the density of states, per eV and atom and averaged over about 0.1 eV, is highest (0.76) at the upper end of that range. Within 1.5 eV of the Fermi level it is lowest (0.25) at −1.45 eV.", "The remaining notes are on the crystal's structure and ground state.", "The crystal lies 39 meV per atom above another structure of this formula, one from the Materials Project in space group Cmcm too but with its atoms arranged differently."]}, "run_times": {"this_property": ["Our DFT code, r²SCAN single point with density of states (8 atoms, 486 k-points, 3,179-point k-mesh for the density of states): 24 s on 16 vCPUs (AMD EPYC)."]}}